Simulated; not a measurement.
{"formula": "YbCoO3", "space_group": "Pnma", "property": "a calculation that gave no result", "of": {"calculation": "the spins' linear response", "settings": {"transition": "Curie", "functional": "r2SCAN"}}, "method": {"name": "the spins' linear response, for the crystal as relaxed in r²SCAN+U (U = 2.3 eV on Co)", "program": "dft"}, "notes": ["The remaining notes are on the crystal's structure and ground state.", "r²SCAN binds trivalent Yb too weakly, by about 0.6 eV for each Yb atom beyond its usual error, and divalent YbCl₂ by 0.4, in our tests against measurement. It also puts Yb's filled 4f levels too high, which narrows the gap of a compound of divalent Yb or closes it.", "Beside the open 4f shell of trivalent Ce, Eu or Yb, the gap in r²SCAN+U usually opens at the 4f levels, and was 4 to 8 times too narrow in our tests on five oxides.", "r²SCAN+U can choose the wrong magnetic order, or give one to a crystal that really has none."], "caution": "The crystal's structure or ground state is in some doubt; see the notes after the results.", "structure": {"cell": {"a": 5.402, "b": 7.304, "c": 5.117}, "sites": [["Yb", "4c", 0.0706, 0.25, 0.4818], ["Co", "4a", 0, 0, 0], ["O", "4c", 0.4668, 0.25, 0.6052], ["O", "8d", 0.1977, 0.5526, 0.6916]], "relaxed_in": "r²SCAN+U (U = 2.3 eV on Co)", "starting_structure": "a measured one from the Crystallography Open Database"}, "ground_state": {"method": "r²SCAN+U", "program": "dft", "energy_above_hull_meV_per_atom": 26, "magnetic_order": "ferromagnetic", "kind_of_order_is_decided_in_this_method": false}, "notes_on_the_results": {"notes": ["The calculation in r²SCAN gave no ordering temperature. The response leaves out the U with which the crystal was relaxed. The response couldn't be completed, as happens where a moment dies on the finer mesh or the state is unstable, so there are no values.", "The remaining notes are on the crystal's structure and ground state.", "The magnetic order is undecided, since no other order was obtained on this structure.", "A distortion to a lower symmetry shifts atoms by up to 0.02 Å, which is averaged out in the structure that is given."]}, "run_times": {"this_calculation": ["r²SCAN single point (40 atoms, 36 k-points, spin-polarised, light settings): 4.1 min on 16 vCPUs (AMD EPYC).", "r²SCAN single point with exchange couplings, with its SCF unconverged, 2 runs (40 atoms, 72 k-points, spin-polarised): 6.7 to 14 min each on 16 vCPUs (AMD EPYC).", "r²SCAN single point with exchange couplings, stopped by an error (40 atoms, 72 k-points, spin-polarised): 55 min on 32 vCPUs (AMD EPYC).", "Together these used 36 vCPU-hours."]}}